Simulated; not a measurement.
{"formula": "ZrTaS4", "space_group": "P2/m", "property": "plasma frequency and Fermi velocity", "method": {"name": "r²SCAN+rVV10", "program": "The DFT code and BoltzTraP2 26.3.1", "known_error": "In our tests on 28 metals, its plasma frequencies missed the measured ones by 13% in the median and were mostly too high, most of all in the magnets Fe and FeSn, at 1.7 and 2.6 times the measured."}, "notes": ["BoltzTraP2 interpolated the bands from 462 irreducible k-points. The sums over the Fermi surface are at 300 K, without spin–orbit coupling. The plasma frequency is Drude's, unscreened. All electrons are taken to have one mean free path λ, which isn't calculated. Correlations that make electrons heavier are left out."], "structure": {"cell": {"a": 6.101, "b": 3.494, "c": 5.898, "beta": 90.39}, "sites": [["Zr", "1a", 0, 0, 0], ["Ta", "1e", 0.5, 0.5, 0], ["S", "2m", 0.3439, 0, 0.2508], ["S", "2n", 0.1779, 0.5, 0.7451]], "relaxed_in": "r²SCAN+rVV10", "starting_structure": "a calculated one, made by putting other elements into a structure from the Materials Project or the Crystallography Open Database and relaxing it with the learned potential PET-OMat"}, "values": {"plasma_frequency_eV": 3.4, "rms_fermi_velocity_1e5_m_per_s": 5.11, "resistivity_times_mean_free_path_1e-16_ohm_m2": 22.4, "lowest_plasma_frequency_eV": 1.09, "highest_plasma_frequency_eV": 4.38, "resistivity_times_mean_free_path_along_best_axis_1e-16_ohm_m2": 14.1, "resistivity_times_mean_free_path_along_worst_axis_1e-16_ohm_m2": 206}, "ground_state": {"method": "r²SCAN+rVV10", "program": "dft", "energy_above_hull_meV_per_atom": 42, "magnetic_order": "none"}, "notes_on_the_results": {"notes": ["The plasma frequency is 4.38 eV along b, 3.77 along a and 1.09 along c, with a root mean square of 3.40. On their own k-mesh, these sums have 0.35 states per eV and atom at the Fermi level.", "The resistivity times λ is 14.1 × 10⁻¹⁶ Ω m² along b, 17.2 along a and 206 along c, with a harmonic mean of 22.4."]}, "run_times": {"this_property": ["r²SCAN+rVV10 single point with band energies, 3 runs (6 atoms, 350 k-points): from 7 s (bands at 168 k-points) to 9 s (bands at 320 k-points) on 16 vCPUs (Intel Xeon), summing to 25 s.", "BoltzTraP2, band interpolation and Boltzmann transport, 2 runs (6 atoms, 3 bands): 3 s (168 irreducible k-points) and 3 s (462 irreducible k-points) on 4 vCPUs (AMD EPYC).", "Together these used 7.1 vCPU-minutes."]}}